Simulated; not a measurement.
{"formula": "CaFeZn2H8", "space_group": "P-3", "property": "relaxed structure and formation energy", "method": {"name": "r²SCAN", "program": "dft", "known_error": "On compounds other than oxides and halides in our tests, it missed measured formation enthalpies by 0.06 eV per atom and volumes by 1.6% on average. Its competing phases and elements may have used any of our builds. Put on one zero, their energies agreed within 0.13 meV per atom in nine of ten, but about one magnetic run in fifty ended in another state."}, "notes": ["A learned potential took the relaxation's first steps, and DFT finished it. No distortion of lower symmetry was looked for, except any that an order of spins or orbitals brings, so the crystal may be unstable against one.", "The hull is built from a list of measured and predicted phases of these elements, in the same method. Most of those were relaxed by a learned potential and then loosely by DFT, which in a few left the potential's cell as it was.", "In our tests the cohesive energies of 22 transition metals missed by 0.4 eV per atom on average, and a compound carries its elements' errors in proportion.", "The formation energy leaves out zero-point energy, which matters with so much hydrogen.", "A label such as H1 counts that element's sites, in the structure's order.", "Our list of phases has no other structure of this formula, so none was compared.", "The gap in r²SCAN is typically 20 to 30% too narrow, by our tests."], "values": {"formation_energy_eV_per_atom": -0.19, "energy_above_hull_meV_per_atom": 42, "cohesive_energy_eV_per_atom": 2.55, "band_gap_eV": 2.14, "gap_is_direct": false, "least_direct_gap_eV": 2.22, "density_g_per_cm3": 3.92, "volume_Å3_per_atom": 8.29, "magnetic_order": "none", "dimensions_of_bonding": 3, "is_polar": false, "nearest_neighbours_Å": {"Fe–H": 1.56, "Zn–H": 1.72, "Ca–H": 2.42}, "neighbours": {"Ca": "12 H (6 at 2.42 and 6 at 2.54 Å)", "Fe": "6 H at 1.56 Å and 6 Zn at 2.68 Å [FeH₆ octahedron, angles 87 to 93°]", "Zn": "10 H (4 at 1.72 to 1.80 and 6 at 2.35 to 2.55 Å) and 3 Fe at 2.68 Å", "H1": "1 Zn at 1.72 Å and 3 Ca at 2.54 Å", "H2": "1 Fe at 1.56 Å, 2 Zn at 1.80 and 2.35 Å and 1 Ca at 2.42 Å"}, "shortest_distances_of_other_pairs_Å": {"Ca–Fe": 3.04, "Zn–Zn": 3.14, "Ca–Zn": 3.27}, "lowest_mixture_of_other_formulas": [{"formula": "H2", "share_of_atoms": 0.417}, {"formula": "Ca2FeH6", "space_group": "Fm-3m", "share_of_atoms": 0.375, "formation_energy_eV_per_atom": -0.606, "structure_is_from": "the Materials Project"}, {"formula": "Fe4Zn9", "space_group": "I-43m", "share_of_atoms": 0.113, "formation_energy_eV_per_atom": -0.031, "structure_is_from": "the Materials Project"}, {"formula": "FeZn13", "space_group": "C2/m", "share_of_atoms": 0.095, "formation_energy_eV_per_atom": -0.009, "structure_is_from": "the Materials Project"}], "energy_above_that_mixture_meV_per_atom": 42}, "structure": {"cell": {"a": 4.348, "c": 6.076}, "sites": [["Ca", "1a", 0, 0, 0], ["Fe", "1b", 0, 0, 0.5], ["Zn", "2d", "1/3", "2/3", 0.3454], ["H", "2d", "1/3", "2/3", 0.0625], ["H", "6g", 0.069, 0.3124, 0.6569]], "relaxed_in": "r²SCAN", "before_relaxation": {"source": "a calculated one from the Alexandria database", "space_group": "P-3", "cell": {"a": 4.342, "c": 6.056}, "sites": [["Ca", "1a", 0, 0, 0], ["Fe", "1b", 0, 0, 0.5], ["Zn", "2d", "1/3", "2/3", 0.3484], ["H", "2d", "1/3", "2/3", 0.0619], ["H", "6g", 0.0917, 0.3193, 0.6591]]}}, "notes_on_the_results": {"notes": ["Through its 12 H, Ca shares faces with 2 Fe and 6 Zn, edges with 6 Ca, and corners with 6 Zn. Through its 6 H, Fe shares faces with 2 Ca and 6 Zn. Through its 10 H, Zn shares faces with 3 Ca, 3 Fe and 3 Zn, and corners with 3 Ca and 6 Zn.", "The formation energy is relative to fcc Ca, ferromagnetic bcc Fe, hcp Zn and H₂ molecules.", "No moments survive from a start with parallel spins.", "The band gap is indirect, from a point near k = (0.43, −0.24, 0.48) to M. The least direct gap lies at M. Here k is in the reciprocal axes of the conventional cell."]}, "run_times": {"relaxation_and_ground_state": ["The learned potential PET-OMat, first guess at the structure, which DFT may not use (12 atoms): 9 s on 4 vCPUs (Intel Xeon).", "r²SCAN single point, 2 runs (12 atoms): 12 s (81 k-points, spin-polarised) and 13 s (375 k-points) on 4 vCPUs (Intel Xeon).", "r²SCAN relaxation (12 atoms, 81 k-points, 7 steps): 18 s on 4 vCPUs (Intel Xeon).", "r²SCAN single point with band energies, 2 runs (12 atoms, 81 k-points): 6 s (bands at 22 k-points) and 18 s (bands at 118 k-points) on 4 vCPUs (Intel Xeon).", "Together these used 5.1 vCPU-minutes."]}}